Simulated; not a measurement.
{"formula": "La6SnS4", "space_group": "Cmcm", "property": "Mössbauer parameters", "of": {"nucleus": "119Sn"}, "method": {"name": "r²SCAN+rVV10", "program": "dft", "known_error": "In our tests its isomer shifts missed 27 measured ones by 0.12 mm/s on average, and its splittings were typically a quarter off, and too large for tin(II)."}, "notes": ["The parameters are for atoms at rest. Velocities are for the γ ray of 23.87 keV. The splitting has the sign of eQVzz, for the excited level's tabulated quadrupole moment Q of −132 mb (Stone, IAEA, INDC(NDS)-0833, 2021).", "The hyperfine field rests on the calculated magnetic order, leaves out its orbital and dipolar parts, and isn't given as a value. At Sb in Pd₂MnSb it was 15% too large (Phys. Rev. C 13, OSTI 7362589).", "The isomer shift is against CaSnO₃ or SnO₂, from the density at the nucleus by a straight line that is fitted to the measured shifts of 27 sites. How well it ranks similar crystals hasn't been tested.", "Spin–orbit coupling is left out, which can move the gradients at and beside Sn. In our tests it moved some heavy elements' by next to nothing, and Bi's in Bi₂Se₃ by over half.", "The gradients are those of the magnetic state, whose order, uneven filling of the orbitals or slight distortion can give a site a gradient or an asymmetry that the structure's symmetry forbids.", "The remaining notes are on the crystal's structure and ground state.", "r²SCAN+rVV10 can give a metal moments that are too large, or that the real one lacks, and can choose the wrong order."], "caution": "The crystal's structure or ground state is in some doubt; see the notes after the results.", "values": {"sites": {"Sn": {"isomer_shift_mm_per_s": 1.9, "quadrupole_splitting_mm_per_s": 0.85, "Vzz_1e21_V_per_m2": -10.2, "asymmetry": 0.04, "Vzz_axis": "along a", "contact_hyperfine_field_T": null}}}, "structure": {"cell": {"a": 4.286, "b": 13.64, "c": 21.199}, "sites": [["La", "4a", 0, 0, 0], ["La", "4c", 0, 0.1658, 0.25], ["La", "8f", 0, 0.2691, 0.5836], ["La", "8f", 0, 0.4598, 0.1587], ["Sn", "4c", 0, 0.8408, 0.25], ["S", "8f", 0, 0.0965, 0.1225], ["S", "8f", 0, 0.363, 0.0391]], "relaxed_in": "r²SCAN+rVV10", "starting_structure": "a calculated one from the Alexandria database"}, "ground_state": {"method": "r²SCAN+rVV10", "program": "dft", "energy_above_hull_meV_per_atom": 33, "magnetic_order": "ferromagnetic", "kind_of_order_is_decided_in_this_method": false}, "notes_on_the_results": {"notes": ["At Sn the calculation gives a contact hyperfine field of +1.2 T, counted as positive along the crystal's net spin moment.", "By Löwdin's projections, Sn's valence shell holds 1.39 s and 3.22 p electrons, of which the p orbital along the axis of Vzz holds 1.08 electrons, and the two across it 1.07 each on average. These counts move charge from anions to cations, so they compare only between sites with like neighbours, and to about 0.03 electron. In our tests an imbalance of under 0.2 electron followed the gradient poorly. In a few test crystals an s electron was worth about +3.6 mm/s of shift, and a p electron −0.4.", "The remaining notes are on the crystal's structure and ground state.", "The magnetic order is undecided, since a rougher run with opposed spins, which are slight within the atomic spheres, ended near or below parallel spins and wasn't followed up."]}, "run_times": {"this_property": ["r²SCAN+rVV10 single point with electric field gradients, 2 runs (22 atoms, spin-polarised): 2.5 min (160 k-points) and 3.5 min (300 k-points) on 16 vCPUs (AMD EPYC).", "r²SCAN+rVV10 single point (22 atoms, 160 k-points, spin-polarised): 3.1 min on 16 vCPUs (AMD EPYC).", "Together these used 2.4 vCPU-hours."]}}